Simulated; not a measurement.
{"formula": "Cs2C2O4", "space_group": "P2_1/c", "property": "spin–orbit splittings at the band edges", "method": {"name": "r²SCAN with spin–orbit coupling", "program": "dft", "known_error": "In our tests on 11 semiconductors with no atom heavier than tellurium, r²SCAN's split-off energies were typically 5% under the measured ones (in Carrier and Wei, arXiv:cond-mat/0403409), while its gaps are usually too narrow, and its spin splittings have had only one test against measurement (Sakano et al., arXiv:1205.3005)."}, "notes": ["The bands, and so the gap, were made self-consistent with spin–orbit coupling, with no atom moved.", "The crystal has an inversion, which with time reversal keeps every level twofold, so no band's spins are split.", "Coordinates of k are in the reciprocal axes of the conventional cell.", "The remaining notes are on the crystal's structure and ground state.", "The gap in r²SCAN is typically 20 to 30% too narrow, by our tests."], "caution": "The crystal's structure or ground state is in some doubt; see the notes after the results.", "structure": {"cell": {"a": 6.587, "b": 10.968, "c": 8.641, "beta": 97.28}, "sites": [["Cs", "4e", 0.2144, 0.2018, 0.0177], ["Cs", "4e", 0.2693, 0.5894, 0.1663], ["C", "4e", 0.1894, 0.5563, 0.7754], ["C", "4e", 0.3343, 0.6085, 0.6671], ["O", "4e", 0.046, 0.625, 0.8052], ["O", "4e", 0.2262, 0.0494, 0.3297], ["O", "4e", 0.2768, 0.6072, 0.5227], ["O", "4e", 0.5002, 0.152, 0.7657]], "relaxed_in": "r²SCAN", "starting_structure": "a measured one from the Crystallography Open Database"}, "values": {"r²SCAN_gap_without_the_coupling_eV": 4.68, "r²SCAN_gap_with_the_coupling_eV": 4.68, "valence_top_at": "near k = (0.46, 0, −0.29)", "conduction_bottom_at": "Γ", "valence_spin_splitting_meV": 0, "valence_spin_splitting_coefficient_α_eV_Å": 0, "conduction_spin_splitting_meV": 0, "conduction_spin_splitting_coefficient_α_eV_Å": 0}, "ground_state": {"method": "r²SCAN", "program": "dft", "energy_above_hull_meV_per_atom": 19, "magnetic_order": "none"}, "notes_on_the_results": {"notes": ["Without the coupling, neither edge is a threefold level that lies clear of the other bands, so no split-off energy is given.", "The remaining notes are on the crystal's structure and ground state.", "Learned potentials relaxed some other structures of this formula and put them higher, and DFT didn't calculate them, so one may still be lower."]}, "run_times": {"this_property": ["r²SCAN+SOC single point with band energies (32 atoms, 20 k-points, with a search for the band edges over many further k-points): 37 s on 16 vCPUs (AMD EPYC)."]}}